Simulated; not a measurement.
{"formula": "VCrGa", "space_group": "C2/m", "property": "plasma frequency and Fermi velocity", "method": {"name": "r²SCAN", "program": "The DFT code and BoltzTraP2 26.3.1", "known_error": "In our tests on 28 metals, its plasma frequencies missed the measured ones by 13% in the median and were mostly too high, most of all in the magnets Fe and FeSn, at 1.7 and 2.6 times the measured."}, "notes": ["BoltzTraP2 interpolated the bands from 927 irreducible k-points. The sums over the Fermi surface are at 300 K, without spin–orbit coupling. The plasma frequency is Drude's, unscreened. All electrons are taken to have one mean free path λ, which isn't calculated. Correlations that make electrons heavier are left out.", "These are the figures of the magnetic order that is given, and can change much with that order.", "The remaining notes are on the crystal's structure and ground state.", "r²SCAN puts the magnetic metals Cr, Fe and Co too low in energy beside many of their compounds, so one that has been made can seem unstable, most of all where that element is among its competing phases.", "r²SCAN can give a metal moments that are too large, or that the real one lacks, and can choose the wrong order."], "values": {"plasma_frequency_eV": 2.59, "rms_fermi_velocity_1e5_m_per_s": 3.04, "resistivity_times_mean_free_path_1e-16_ohm_m2": 24.9, "lowest_plasma_frequency_eV": 2.24, "highest_plasma_frequency_eV": 2.81, "resistivity_times_mean_free_path_along_best_axis_1e-16_ohm_m2": 22.3, "resistivity_times_mean_free_path_along_worst_axis_1e-16_ohm_m2": 27.1}, "structure": {"cell": {"a": 8.993, "b": 4.216, "c": 5.208, "beta": 125.5}, "sites": [["V", "4i", 0.1704, 0, 0.1087], ["Cr", "4i", 0.1638, 0, 0.599], ["Ga", "4i", 0.4973, 0, 0.7484]], "relaxed_in": "r²SCAN", "starting_structure": "a calculated one from the Alexandria database"}, "ground_state": {"method": "r²SCAN", "program": "dft", "energy_above_hull_meV_per_atom": 98, "magnetic_order": "antiferromagnetic"}, "notes_on_the_results": {"notes": ["The plasma frequency is 2.81 eV at 10° from the normal to the bc plane, 2.70 along b and 2.24 at 10° from c, with a root mean square of 2.59. On their own k-mesh, these sums have 0.37 states per eV and atom at the Fermi level.", "The resistivity times λ is 22.3 × 10⁻¹⁶ Ω m² at 11° from the normal to the bc plane, 26.0 along b and 27.1 at 11° from c, with a harmonic mean of 24.9.", "The remaining notes are on the crystal's structure and ground state.", "The crystal lies 98 meV per atom above another structure of this formula, one from Alexandria in space group I4mm."]}, "run_times": {"this_property": ["r²SCAN single point with band energies, 6 runs (12 atoms, 540 k-points, spin-polarised): from 18 s (bands at 358 k-points) to 68 s (bands at 320 k-points) on 16 vCPUs, summing to 4.5 min.", "BoltzTraP2, band interpolation and Boltzmann transport, 3 runs (12 atoms, 12 bands): from 5 s (358 irreducible k-points) to 7 s (927 irreducible k-points) on 4 vCPUs (AMD EPYC), summing to 18 s.", "Together these used 73 vCPU-minutes."]}}